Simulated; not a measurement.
{"formula": "Mg2AuInS4", "space_group": "I-42m", "property": "band gap", "method": {"name": "HSE06, without phonons or spin–orbit coupling, but for the values that name the coupling", "program": "dft", "known_error": "In our tests on 150 semiconductors to which it gave 1 to 4 eV, HSE06 missed the measured gap by 0.3 eV on average, and was up to about 1 eV too narrow in ionic ones."}, "notes": ["The change that spin–orbit coupling makes to the gap is from HSE06 made self-consistent with it.", "In our tests on 16 gaps under 4 eV, HSE06 with the coupling was 0.2 eV narrower than measured on average, and it can be 1 eV narrower in an ionic crystal."], "values": {"band_gap_eV": 2.16, "gap_type": "direct", "valence_top_at": "Γ", "conduction_bottom_at": "Γ", "least_direct_gap_eV": 2.16, "band_gap_with_spin_orbit_eV": 2.05, "least_direct_gap_with_spin_orbit_eV": 2.05}, "structure": {"cell": {"a": 5.773, "c": 11.212}, "sites": [["Mg", "4d", 0, 0.5, 0.25], ["Au", "2a", 0, 0, 0], ["In", "2b", 0, 0, 0.5], ["S", "8i", 0.2454, 0.2454, 0.3708]], "relaxed_in": "r²SCAN", "starting_structure": "a calculated one from the Alexandria database"}, "ground_state": {"method": "r²SCAN", "program": "dft", "energy_above_hull_meV_per_atom": 90, "band_gap_eV": 1.57, "band_gap_with_spin_orbit_eV": 1.44, "magnetic_order": "none"}, "run_times": {"this_property": ["HSE06 single point with band energies, 2 runs (8 atoms): 8 s (16 k-points, bands at 1 k-point) and 18 s (75 k-points, bands at 5 k-points) on 16 vCPUs (AMD EPYC).", "HSE06+SOC single point with band energies (8 atoms, 16 k-points, bands at 1 k-point): 24 s on 16 vCPUs (AMD EPYC).", "Together these used 13 vCPU-minutes."]}}